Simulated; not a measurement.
{"formula": "Ca2TeSe", "space_group": "R-3m", "property": "band gap under pressure", "method": {"name": "r²SCAN+rVV10, from cells of slightly less and more volume with the shape and atoms relaxed, at 0 K", "program": "dft", "known_error": "In our tests of r²SCAN on nine mostly stiff crystals without moments, the gap's dE/d ln V was on average 1.0 eV from the measured one and its dE/dP 7 meV per GPa, though a soft crystal's error per GPa can be many times that."}, "notes": ["The slopes leave out spin–orbit coupling, which can change them.", "The remaining notes are on the crystal's structure and ground state.", "The gap in r²SCAN+rVV10 is typically 20 to 30% too narrow, by our tests.", "With spin–orbit coupling a gap in r²SCAN+rVV10 is usually too narrow, so it needn't be nearer the real one than the gap without."], "structure": {"cell": {"a": 4.328, "c": 21.281}, "sites": [["Ca", "6c", 0, 0, 0.2445], ["Te", "3a", 0, 0, 0], ["Se", "3b", 0, 0, 0.5]], "relaxed_in": "r²SCAN+rVV10", "starting_structure": "a calculated one from the Alexandria database"}, "values": {"gap_slope_with_pressure_meV_per_GPa": -62.3, "gap_slope_with_log_volume_eV": 2.93, "least_direct_gap_slope_with_log_volume_eV": 1.57, "hydrostatic_bulk_modulus_GPa": 47.0}, "ground_state": {"method": "r²SCAN+rVV10", "program": "dft", "energy_above_hull_meV_per_atom": 21, "band_gap_eV": 1.88, "band_gap_with_spin_orbit_eV": 1.63, "magnetic_order": "none"}, "notes_on_the_results": {"notes": ["With 2% less and more volume (steps of 0.02 in ln V), and the shape and atoms relaxed, the pressure changes by +0.98 and −0.90 GPa, which is a bulk modulus of 47.0 GPa. Each 1% of volume changes a by 0.34% and c by 0.32%.", "The r²SCAN+rVV10 gap changes by −61 meV when squeezed and by +56 meV when stretched, so dE/d ln V is 2.93 eV and dE/dP is −62.3 meV per GPa.", "The least direct gap changes by −34 meV when squeezed and by +29 meV when stretched, so its dE/d ln V is 1.57 eV and its dE/dP is −33.4 meV per GPa."]}, "run_times": {"this_property": ["r²SCAN+rVV10 relaxation in a fixed cell, 5 runs (4 atoms, 392 k-points): from 7 s (1 step) to 11 s (3 steps) on 4 vCPUs (AMD EPYC), summing to 47 s.", "r²SCAN+rVV10 single point with band energies, 3 runs (4 atoms, 108 k-points, bands at 39 k-points): 5 to 6 s each on 4 vCPUs (AMD EPYC), summing to 16 s.", "Together these used 4.2 vCPU-minutes."]}}